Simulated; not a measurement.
{"formula": "Ba3CaMg8", "space_group": "R3m", "property": "orbital make-up of the electronic states", "method": {"name": "r²SCAN, with Löwdin's projections of the states", "program": "our DFT code", "known_error": "In our tests on 61 crystals, our DFT code and VASP agreed within 0.05 eV on a centre and 1 point on a share nine times in ten, but another choice of orbitals often changes a share by 10 to 60% of itself, and typically moves a centre by 0.1 eV, or by 0.3 for an early metal's d and 0.7 for a metal's p."}, "notes": ["Our DFT code projects the states on free atoms' orbitals, made orthogonal by Löwdin's method, and our own script averages over energy, so counts and shares are approximate.", "A shell's centre is the mean energy of the middle 80% of its filled states, over all its element's atoms, and its marks are the means around their 10% and 90% points. Its count includes its share of the bonds, so a formally empty shell has one too.", "Energies are from the Fermi level, and states are counted down to −17 eV. A shell may have gaps between its marks, so its centre is a mean and needn't be a level. Weight in a distant band can pull a mark far out, and the centre too.", "Densities of states are of both spins, and are converged to about 5%, except beside narrow peaks and in dips. Those at the Fermi level are averaged over about 0.1 eV, so beside a steep edge they take in its tail.", "The empty d shells of Ba and Ca are projected on for the shares, and not for the counts.", "The d shells of Ba and Ca are wide enough to take in part of the neighbours' states, so their weight at the Fermi level can be too high.", "These states are calculated without spin–orbit coupling, which would split Ba 5p."], "caution": "Some of these results are doubtful; see the notes after them.", "structure": {"cell": {"a": 6.519, "c": 31.957}, "sites": [["Ba", "3a", 0, 0, 0], ["Ba", "3a", 0, 0, 0.1255], ["Ba", "3a", 0, 0, 0.5013], ["Ca", "3a", 0, 0, 0.6256], ["Mg", "3a", 0, 0, 0.3122], ["Mg", "3a", 0, 0, 0.8139], ["Mg", "9b", 0.1656, 0.8344, 0.8981], ["Mg", "9b", 0.1691, 0.8309, 0.3944]], "relaxed_in": "r²SCAN", "starting_structure": "a calculated one from the Alexandria database"}, "values": {"filled_shells": {"Ba 5p": {"electrons_per_atom": 6.0, "centre_eV": -14.06, "lower_mark_eV": -14.3, "upper_mark_eV": -13.9}}, "states_at_the_fermi_level_per_eV_per_atom": 0.99, "mean_states_per_eV_per_atom_in_ranges_from_the_fermi_level": {"−1.5 to 0 eV": 0.59, "−0.3 to 0 eV": 0.88, "0 to 0.3 eV": 0.78, "0 to 1.5 eV": 0.76}, "shares_at_the_fermi_level_percent": {"Ba 5d": 43, "Ca 3d": 8, "the rest": 49}, "states_at_the_fermi_level_per_eV_per_atom_of_its_element": {"Ba 5d": 1.69, "Ca 3d": 1.0}}, "ground_state": {"method": "r²SCAN", "program": "our DFT code", "energy_above_hull_meV_per_atom": 19, "magnetic_order": "none"}, "notes_on_the_results": {"notes": ["Within 1.5 eV of the Fermi level the density of states, per eV and atom and averaged over about 0.1 eV, is highest (1.05) at +1.20 eV. It stays above half of that from +0.38 to +1.43 eV. Within 1.5 eV of the Fermi level it is lowest (0.24) at −1.05 eV.", "The rest of the states lies in shells that aren't named, such as most elements' outer s, or in no orbital, as between the atoms. At the Fermi level it is so large that the named shells are a poor description. Most metals' empty p shells aren't projected on, so their neighbours' counts and shares take in part of that weight."]}, "run_times": {"this_property": ["Our DFT code, r²SCAN single point with density of states, 2 runs (12 atoms, 7×7×7 k-mesh, 12×12×12 k-mesh for the density of states): 64 to 93 s each on 16 vCPUs (AMD EPYC).", "Of these, the runs added for the analysis of the shells (methods run: r²SCAN) used 25 vCPU-minutes.", "Of these, the runs added for the analysis of the Fermi level (methods run: r²SCAN) used 17 vCPU-minutes.", "A calculation may also rest on runs that weren't added for it."]}}